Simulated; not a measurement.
{"formula": "Ni20Ga3B6", "space_group": "Fm-3m", "property": "plasma frequency and Fermi velocity", "method": {"name": "r²SCAN", "program": "The DFT code and BoltzTraP2 26.3.1", "known_error": "In our tests on 28 metals, its plasma frequencies missed the measured ones by 13% in the median and were mostly too high, most of all in the magnets Fe and FeSn, at 1.7 and 2.6 times the measured."}, "notes": ["BoltzTraP2 interpolated the bands from 3276 irreducible k-points. The sums over the Fermi surface are at 300 K, without spin–orbit coupling. The plasma frequency is Drude's, unscreened. All electrons are taken to have one mean free path λ, which isn't calculated. Correlations that make electrons heavier are left out."], "structure": {"cell": {"a": 10.4}, "sites": [["Ni", "32f", 0.3822, 0.3822, 0.3822], ["Ni", "48h", 0, 0.1688, 0.1688], ["Ga", "4a", 0, 0, 0], ["Ga", "8c", 0.25, 0.25, 0.25], ["B", "24e", 0.2761, 0, 0]], "relaxed_in": "r²SCAN", "starting_structure": "a calculated one from the Materials Project"}, "values": {"plasma_frequency_eV": 3.01, "rms_fermi_velocity_1e5_m_per_s": 2.81, "resistivity_times_mean_free_path_1e-16_ohm_m2": 16.4}, "ground_state": {"method": "r²SCAN", "program": "dft", "energy_above_hull_meV_per_atom": 0, "magnetic_order": "none"}, "notes_on_the_results": {"notes": ["On their own k-mesh, these sums have 0.42 states per eV and atom at the Fermi level."]}, "run_times": {"this_property": ["r²SCAN single point with band energies, 23 runs (29 atoms, 6×6×6 k-mesh): from 13 s (bands at 35 k-points) to 82 s (bands at 414 k-points) on 16 vCPUs (AMD EPYC), summing to 22 min.", "BoltzTraP2, band interpolation and Boltzmann transport, 6 runs (29 atoms): from 6 s (13 bands, 20 irreducible k-points) to 39 s (14 bands, 1,240 irreducible k-points) on 4 vCPUs (AMD EPYC), summing to 78 s.", "BoltzTraP2, band interpolation and Boltzmann transport (29 atoms, 14 bands, 3,276 irreducible k-points): 2.3 min on 32 vCPUs (AMD EPYC).", "Together these used 7.1 vCPU-hours."]}}